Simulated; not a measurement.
{"formula": "EuAg2Te2", "space_group": "P-3m1", "property": "Bader charges", "method": {"name": "r²SCAN+rVV10, with Bader's analysis of the density", "program": "our DFT code", "known_error": "In our tests on over 100 crystals, our DFT code's and VASP's mean charges of an element differed by 0.01 e in the median, and by about 0.3 e at most, in perchlorates, where our DFT code's match a calculation with all the electrons."}, "notes": ["A Bader charge is not an oxidation state: in a salt it's usually smaller, and in an alloy it also counts how the atoms share the space.", "Our own script averages the atoms' charges, and gives any maximum of the density on a bond between two like atoms of a non-metal or metalloid to those atoms.", "The values leave out spin–orbit coupling.", "The remaining notes are on the crystal's structure and ground state.", "r²SCAN can make the volume of a compound of divalent Eu 5% too small.", "r²SCAN puts europium's filled 4f states too high, so the real gap may be much wider than r²SCAN's.", "The ground state's two gaps alone don't show whether spin–orbit coupling has inverted the bands.", "With spin–orbit coupling a gap in r²SCAN+rVV10 is usually too narrow, unless the bands are inverted, so it needn't be nearer the real one than the gap without.", "r²SCAN+rVV10 can choose the wrong magnetic order, or give one to a crystal that really has none."], "caution": "The crystal's structure or ground state is in some doubt; see the notes after the results.", "values": {"mean_charges_e": {"Ag": 0.16, "Eu": 1.38, "Te": -0.85}, "mean_basin_volumes_Å3": {"Ag": 22.9, "Eu": 21.5, "Te": 36.5}}, "structure": {"cell": {"a": 4.633, "c": 7.537}, "sites": [["Ag", "2d", "1/3", "2/3", 0.3769], ["Eu", "1a", 0, 0, 0], ["Te", "2d", "1/3", "2/3", 0.757]], "relaxed_in": "r²SCAN+rVV10", "starting_structure": "a calculated one from the Alexandria database"}, "ground_state": {"method": "r²SCAN+rVV10", "program": "our DFT code", "energy_above_hull_meV_per_atom": 15, "magnetic_order": "ferromagnetic", "kind_of_order_is_decided_in_this_method": false}, "notes_on_the_results": {"notes": ["The remaining notes are on the crystal's structure and ground state.", "Learned potentials relaxed some other structures of this formula and put them higher, and DFT didn't calculate them, so one may still be lower.", "The magnetic order is undecided, since the lowest states are too close to rank with confidence.", "The gap depends on the order: in r²SCAN+rVV10 and on the same k-points, another state, with opposed spins and no net moment, has a gap that is 0.13 eV wider."]}, "run_times": {"this_property": ["Our DFT code, r²SCAN+rVV10 single point with Bader charges (5 atoms, 384 k-points, spin-polarised): 82 s on 4 vCPUs (Intel Xeon)."]}}